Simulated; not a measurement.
{"material": "amorphous Ge₃₁Ga₂₄Sb₁₀Te₃₅", "family": "selector and phase-change alloys", "design": {"base": "Te", "second": "Ga", "second_percent": 24, "third": "Sb", "third_percent": 10, "fourth": "Ge", "fourth_percent": 31}, "nominal_atomic_percent": {"Ga": 24.0, "Ge": 31.0, "Sb": 10.0, "Te": 35.0}, "method": "One cell of this glass, which learned potentials quenched from the melt and DFT then relaxed. One cell's values scatter about the glass's. The melts were cooled under a load, which was chosen to bring six trial glasses near their measured densities. So fast a quench leaves more disorder than a real glass has, and the composition may really crystallise or unmix. VASP then calculated the cells in r²SCAN+rVV10 at one k-point, without spin. A cell counts as relaxed if no force is over 0.15 eV/Å. A learned potential proposes how the ions follow a strain or a field, and directions in which it slides are pinned. That can leave one cell's modulus a fifth too high. The moduli are Voigt's averages, an upper bound. Neighbours are counted within 0.4 Å of the sum of their covalent radii but not across four-membered rings, and their means are over the atoms. The mean bond length averages each kind of bond's median. The formation energy is from the elements' crystals and molecules, whose runs had their own cutoff and k-meshes, with no correction. The electrons' responses are plain r²SCAN's. The spectrum is of independent electrons on a finer mesh, with the empty bands raised by HSE06's shift. Tauc's line is fitted where α is 100,000 to 400,000 per cm. The index is at 1550 nm, from that spectrum alone. The index leaves out the defects' absorption, below the Tauc gap or under 0.25 eV in r²SCAN. A nearly gapless cell's index can be a fifth from the others'.", "check_against_measurements": {"summary": "Against measurements on chalcogenide films and glasses, this method's mean error, and its root-mean-square error in a change, were: density 3% low and 4% (32 cases, and 1 with no value); Young's modulus 14% low and 20% (32 cases); index 7% high and 11% (18 cases); dielectric constant κ 4% high and 24% (8 cases, and 2 with no value); Tauc gap 22% low and 29% (27 cases). Over amorphous materials of all sorts, they were 1% high and 2% for 50 bond lengths, and 1% high and 13% for 53 coordination numbers. Between like materials the Tauc gap did no better than predicting no change. There were too few cases to judge dielectric constant κ. No formation energy or thermal conductivity was compared.", "properties": {"density": {"bar": "met", "least_change_taken_as_resolved": "10%"}, "Young's modulus": {"bar": "missed, with an error in a change of 20%, against a bar of 13% and 44% for predicting no change", "least_change_taken_as_resolved": "22%"}, "refractive index": {"bar": "missed, with an error in a change of 11%, against a bar of 3.5% and 22% for predicting no change", "least_change_taken_as_resolved": "13%"}, "mean bond length": {"bar": "missed, with an error in a change of 2.7% among films, against a bar of 2% and 22% for predicting no change", "least_change_taken_as_resolved": "4%"}, "mean coordination number": {"bar": "missed, with an error in a change of 13% (15% among films), against a bar of 10% and 69% for predicting no change", "least_change_taken_as_resolved": "17%"}}, "failed": {"Tauc gap, between like materials": "an error in a change of 29%, against a bar of 9% and 24% for predicting no change"}}, "doubts": ["Its gap in r²SCAN is under 0.25 eV on the spectrum's finer mesh, and defect levels often inflate such a cell's ε∞, which here is 17.0."], "atoms_in_the_cell": {"Ga": 24, "Ge": 31, "Sb": 10, "Te": 35}, "density_g_per_cm3": 5.481, "youngs_modulus_gpa": 43.926, "mean_coordination": 3.48, "mean_bond_length_angstrom": 2.648, "formation_energy_ev_per_atom": -0.053, "refractive_index": 4.445, "tauc_gap_ev": 0.479, "bulk_modulus_gpa": 29.685, "shear_modulus_gpa": 17.523, "electronic_dielectric_constant": 16.961, "hse06_gap_between_levels_at_gamma_ev": 0.646, "failures": [], "structure_from_the_learned_potential": {"cubic_cell_side_angstrom": 14.283, "positions_angstrom": {"Ga": [[7.381, 7.197, 1.576], [12.45, 12.046, 2.662], [4.028, 13.351, 11.278], [1.598, 13.08, 14.254], [0.071, 6.081, 3.659], [11.46, 7.127, 1.895], [8.356, 9.376, 8.915], [4.816, 0.385, 2.721], [3.29, 2.397, 7.664], [5.483, 4.688, 4.508], [5.895, 5.805, 11.192], [6.347, 2.309, 10.12], [7.528, 3.449, 1.758], [6.762, 11.459, 1.809], [8.176, 1.202, 5.034], [10.705, 5.275, 4.776], [12.31, 10.98, 13.186], [1.797, 9.188, 5.453], [11.38, 11.714, 9.356], [9.451, 3.582, 11.981], [1.471, 6.033, 7.735], [5.01, 10.687, 4.671], [13.99, 9.207, 13.019], [5.614, 7.069, 5.217]], "Ge": [[10.79, 1.367, 7.991], [6.574, 10.085, 12.269], [8.741, 9.327, 11.37], [1.788, 5.818, 12.16], [3.041, 4.529, 8.834], [12.296, 1.071, 14.105], [1.182, 1.795, 11.75], [11.609, 9.837, 6.209], [8.366, 5.63, 11.261], [14.118, 5.439, 13.766], [5.154, 5.694, 8.883], [13.566, 8.204, 0.961], [9.512, 6.603, 0.459], [12.891, 9.989, 8.439], [12.133, 4.565, 6.652], [2.926, 11.104, 11.004], [13.425, 6.529, 7.277], [8.066, 13.472, 1.216], [5.912, 9.503, 8.587], [10.06, 13.473, 14.001], [8.834, 5.103, 8.908], [1.309, 13.63, 2.478], [13.84, 14.113, 7.94], [12.688, 11.795, 5.074], [2.577, 8.211, 7.51], [4.945, 7.63, 7.486], [7.61, 7.899, 3.926], [10.95, 3.778, 8.665], [2.62, 3.773, 11.095], [4.068, 2.612, 5.212], [4.723, 9.441, 10.81]], "Sb": [[3.169, 0.622, 13.165], [1.284, 9.774, 9.289], [10.196, 7.287, 12.229], [12.102, 7.58, 9.338], [13.67, 8.128, 5.141], [1.125, 11.813, 4.971], [0.278, 7.668, 10.941], [13.969, 2.894, 5.555], [6.734, 3.817, 7.938], [10.294, 7.848, 4.25]], "Te": [[4.082, 7.349, 12.424], [7.62, 10.542, 4.165], [0.389, 2.829, 14.135], [9.476, 11.36, 7.568], [9.542, 14.091, 3.336], [11.979, 3.795, 11.062], [11.99, 14.273, 9.908], [6.077, 9.298, 0.458], [5.548, 5.179, 1.658], [8.404, 0.626, 7.56], [3.786, 8.525, 3.741], [13.088, 0.335, 2.339], [12.127, 0.079, 5.892], [2.096, 10.529, 13.444], [5.677, 0.428, 5.172], [12.373, 4.612, 2.738], [9.252, 7.29, 7.548], [2.63, 1.822, 2.904], [0.218, 10.422, 2.184], [6.485, 12.655, 12.166], [10.636, 11.093, 1.044], [8.474, 1.28, 11.345], [6.414, 1.212, 0.791], [4.897, 11.53, 7.181], [4.697, 0.512, 9.047], [1.745, 12.672, 7.655], [10.11, 11.568, 11.713], [1.379, 6.649, 1.451], [9.729, 3.932, 0.369], [1.833, 4.873, 5.248], [0.562, 2.254, 8.197], [5.045, 3.504, 12.177], [4.223, 12.127, 2.444], [13.59, 13.312, 12.876], [8.233, 3.809, 4.343]]}}, "structure_relaxed_by_dft": {"cubic_cell_side_angstrom": 14.279, "positions_angstrom": {"Ga": [[7.4, 7.136, 1.561], [12.359, 12.052, 2.721], [4.024, 13.397, 11.378], [1.568, 13.003, 0.021], [0.174, 6.073, 3.63], [11.473, 7.01, 1.897], [8.443, 9.362, 8.998], [4.817, 0.314, 2.777], [3.197, 2.392, 7.71], [5.471, 4.674, 4.499], [5.851, 5.85, 11.174], [6.274, 2.319, 10.119], [7.558, 3.368, 1.735], [6.736, 11.364, 1.797], [8.2, 1.163, 5.066], [10.759, 5.169, 4.733], [12.252, 10.971, 13.18], [1.881, 9.041, 5.312], [11.42, 11.881, 9.499], [9.407, 3.582, 11.941], [1.454, 6.118, 7.738], [5.147, 10.585, 4.722], [13.959, 9.225, 12.946], [5.713, 7.05, 5.234]], "Ge": [[10.776, 1.373, 8.104], [6.52, 10.023, 12.287], [8.74, 9.332, 11.463], [1.737, 5.896, 12.045], [3.003, 4.559, 8.821], [12.318, 1.121, 14.1], [1.181, 1.783, 11.723], [11.605, 10.061, 6.287], [8.329, 5.647, 11.224], [14.082, 5.526, 13.703], [5.132, 5.692, 8.879], [13.509, 8.068, 0.818], [9.531, 6.551, 0.431], [12.833, 10.09, 8.538], [12.184, 4.526, 6.633], [2.92, 11.161, 11.022], [13.408, 6.57, 7.2], [7.991, 13.397, 1.176], [6.006, 9.481, 8.622], [10.06, 13.47, 14.065], [8.792, 5.084, 8.86], [1.255, 13.619, 2.546], [13.764, 13.971, 7.948], [12.656, 12.005, 5.14], [2.628, 8.282, 7.472], [4.992, 7.636, 7.489], [7.722, 7.825, 3.909], [10.94, 3.798, 8.641], [2.59, 3.775, 11.087], [4.068, 2.594, 5.3], [4.678, 9.458, 10.765]], "Sb": [[3.126, 0.661, 13.304], [1.343, 10.021, 9.074], [10.202, 7.252, 12.205], [12.124, 7.588, 9.341], [13.619, 8.179, 4.987], [1.063, 11.738, 4.762], [0.343, 7.842, 10.787], [14.049, 2.854, 5.535], [6.666, 3.795, 7.899], [10.423, 7.765, 4.274]], "Te": [[4.032, 7.383, 12.407], [7.748, 10.476, 4.107], [0.343, 2.863, 14.096], [9.531, 11.405, 7.675], [9.438, 13.951, 3.343], [11.975, 3.842, 11.049], [11.894, 0.13, 10.111], [6.009, 9.208, 0.475], [5.58, 5.105, 1.628], [8.377, 0.655, 7.612], [3.921, 8.441, 3.68], [13.034, 0.366, 2.378], [12.063, 0.353, 5.851], [2.106, 10.479, 13.445], [5.684, 0.406, 5.221], [12.471, 4.546, 2.717], [9.189, 7.297, 7.503], [2.629, 1.753, 3.022], [0.08, 10.402, 2.141], [6.492, 12.61, 12.14], [10.607, 11.058, 1.062], [8.365, 1.273, 11.387], [6.353, 1.163, 0.792], [5.094, 11.487, 7.188], [4.629, 0.494, 9.091], [1.843, 12.729, 7.414], [10.012, 11.661, 11.801], [1.438, 6.636, 1.375], [9.742, 3.89, 0.328], [1.931, 4.938, 5.247], [0.524, 2.199, 8.215], [5.017, 3.552, 12.176], [4.22, 12.041, 2.551], [13.596, 13.278, 12.918], [8.266, 3.761, 4.326]]}}, "run_times": ["melt and quench on a learned NEP in LAMMPS, and an anneal on PET-MAD-S 1.6, 6 runs (100 atoms): 699 to 1,047 s each on 4 vCPUs (Intel Xeon).", "r²SCAN+rVV10 relaxation in VASP, 6 runs (100 atoms): 381 to 751 s each on 16 vCPUs (AMD EPYC, Intel Xeon).", "r²SCAN response to a field in VASP, with no result, 2 runs: 67 to 87 s each on 16 vCPUs (AMD EPYC, Intel Xeon).", "r²SCAN+rVV10 elastic constants in VASP, 6 runs (100 atoms): 578 to 1,716 s each on 16 vCPUs (AMD EPYC, Intel Xeon).", "HSE06 levels in VASP, 4 runs (100 atoms): 145 to 227 s each on 16 vCPUs (AMD EPYC, Intel Xeon).", "r²SCAN optical spectrum in VASP, 4 runs (100 atoms): 346 to 514 s each on 16 vCPUs (AMD EPYC, Intel Xeon).", "r²SCAN response to a field in VASP, 2 runs (100 atoms): 1,538 to 3,408 s each on 16 vCPUs (AMD EPYC, Intel Xeon).", "r²SCAN+rVV10 force constants in VASP, 2 runs (100 atoms): 616 to 625 s each on 16 vCPUs (AMD EPYC)."]}